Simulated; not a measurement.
{"formula": "Lu4Zr3O12", "space_group": "P-1", "property": "electric field gradients and quadrupole couplings", "method": {"name": "r²SCAN", "program": "dft", "known_error": "In our tests on 74 crystals, 83 quadrupole couplings of various elements lay typically 10% from the measured ones, and within 25% four times in five, though small ones can be far off."}, "notes": ["The gradients are for atoms at rest. Vzz is the tensor's principal value of largest size. A coupling is the size of eQVzz/h, for the isotope's tabulated quadrupole moment Q (Stone, IAEA, INDC(NDS)-0833, 2021). A site's number counts its element's sites in the structure's order.", "Spin–orbit coupling is left out, which can move the gradients at and beside Lu. In our tests it moved some heavy elements' by next to nothing, and Bi's in Bi₂Se₃ by over half.", "The remaining notes are on the crystal's structure and ground state.", "The gap in r²SCAN is typically 20 to 30% too narrow, by our tests."], "caution": "Some of these results are doubtful; see the notes after them.", "values": {"sites": {"Lu1": {"Vzz_1e21_V_per_m2": 19.4, "asymmetry": 0.75, "isotope": "175Lu", "quadrupole_coupling_size_MHz": 1634, "highest_NQR_line_MHz": 329}, "Lu2": {"Vzz_1e21_V_per_m2": 13.1, "asymmetry": 0.54, "isotope": "175Lu", "quadrupole_coupling_size_MHz": 1109, "highest_NQR_line_MHz": 231}, "Lu3": {"Vzz_1e21_V_per_m2": -19.9, "asymmetry": 0.32, "isotope": "175Lu", "quadrupole_coupling_size_MHz": 1678, "highest_NQR_line_MHz": 356}, "Lu4": {"Vzz_1e21_V_per_m2": -15.8, "asymmetry": 0.58, "isotope": "175Lu", "quadrupole_coupling_size_MHz": 1334, "highest_NQR_line_MHz": 276}, "Zr1": {"Vzz_1e21_V_per_m2": 8.23, "asymmetry": 0.34, "isotope": "91Zr", "quadrupole_coupling_size_MHz": 35.0, "highest_NQR_line_MHz": 10.3}, "Zr2": {"Vzz_1e21_V_per_m2": 9.86, "asymmetry": 0.45, "isotope": "91Zr", "quadrupole_coupling_size_MHz": 42.0, "highest_NQR_line_MHz": 12.1}, "Zr3": {"Vzz_1e21_V_per_m2": 12.6, "asymmetry": 0.23, "isotope": "91Zr", "quadrupole_coupling_size_MHz": 53.7, "highest_NQR_line_MHz": 16.0}, "O1": {"Vzz_1e21_V_per_m2": 2.74, "asymmetry": 0.22, "Vzz_axis": "at 30° to its shortest bond (to Zr)", "isotope": "17O", "quadrupole_coupling_size_MHz": 1.7, "highest_NQR_line_MHz": 0.505}, "O2": {"Vzz_1e21_V_per_m2": -2.17, "asymmetry": 0.93, "Vzz_axis": "at 73° to its shortest bond (to Zr)", "isotope": "17O", "quadrupole_coupling_size_MHz": 1.34, "highest_NQR_line_MHz": 0.359}, "O3": {"Vzz_1e21_V_per_m2": 1.85, "asymmetry": 0.94, "Vzz_axis": "at 77° to its shortest bond (to Zr)", "isotope": "17O", "quadrupole_coupling_size_MHz": 1.15, "highest_NQR_line_MHz": 0.307}, "O4": {"Vzz_1e21_V_per_m2": -2.21, "asymmetry": 0.83, "Vzz_axis": "at 36° to its shortest bond (to Lu)", "isotope": "17O", "quadrupole_coupling_size_MHz": 1.37, "highest_NQR_line_MHz": 0.372}, "O5": {"Vzz_1e21_V_per_m2": -2.07, "asymmetry": 0.71, "Vzz_axis": "at 20° to its shortest bond (to Zr)", "isotope": "17O", "quadrupole_coupling_size_MHz": 1.28, "highest_NQR_line_MHz": 0.355}, "O6": {"Vzz_1e21_V_per_m2": 1.91, "asymmetry": 0.63, "Vzz_axis": "at 89° to its shortest bond (to Zr)", "isotope": "17O", "quadrupole_coupling_size_MHz": 1.18, "highest_NQR_line_MHz": 0.333}, "O7": {"Vzz_1e21_V_per_m2": 2.39, "asymmetry": 0.82, "Vzz_axis": "at 85° to its shortest bond (to Lu)", "isotope": "17O", "quadrupole_coupling_size_MHz": 1.48, "highest_NQR_line_MHz": 0.403}, "O8": {"Vzz_1e21_V_per_m2": 2.21, "asymmetry": 0.37, "Vzz_axis": "at 24° to its shortest bond (to Zr)", "isotope": "17O", "quadrupole_coupling_size_MHz": 1.37, "highest_NQR_line_MHz": 0.401}, "O9": {"Vzz_1e21_V_per_m2": 1.76, "asymmetry": 0.72, "Vzz_axis": "at 20° to its shortest bond (to Zr)", "isotope": "17O", "quadrupole_coupling_size_MHz": 1.09, "highest_NQR_line_MHz": 0.301}, "O10": {"Vzz_1e21_V_per_m2": -1.52, "asymmetry": 0.75, "Vzz_axis": "at 35° to its shortest bond (to Zr)", "isotope": "17O", "quadrupole_coupling_size_MHz": 0.941, "highest_NQR_line_MHz": 0.26}, "O11": {"Vzz_1e21_V_per_m2": -2.07, "asymmetry": 0.72, "Vzz_axis": "at 82° to its shortest bond (to Zr)", "isotope": "17O", "quadrupole_coupling_size_MHz": 1.28, "highest_NQR_line_MHz": 0.355}, "O12": {"Vzz_1e21_V_per_m2": 1.63, "asymmetry": 0.1, "Vzz_axis": "at 90° to its shortest bond (to Zr)", "isotope": "17O", "quadrupole_coupling_size_MHz": 1.01, "highest_NQR_line_MHz": 0.301}}}, "structure": {"cell": {"a": 6.292, "b": 6.35, "c": 12.623, "alpha": 99.37, "beta": 99.32, "gamma": 99.41}, "sites": [["Lu", "2i", 0.1103, 0.1357, 0.403], ["Lu", "2i", 0.1888, 0.3908, 0.6817], ["Lu", "2i", 0.2001, 0.389, 0.1814], ["Lu", "2i", 0.3588, 0.6901, 0.9466], ["Zr", "2i", 0.1087, 0.1436, 0.9059], ["Zr", "2i", 0.3545, 0.6778, 0.4462], ["Zr", "2i", 0.4931, 0.9944, 0.7481], ["O", "2i", 0.0695, 0.8297, 0.9623], ["O", "2i", 0.0717, 0.4174, 0.8415], ["O", "2i", 0.0868, 0.8198, 0.4624], ["O", "2i", 0.0883, 0.4303, 0.3417], ["O", "2i", 0.179, 0.058, 0.7141], ["O", "2i", 0.1817, 0.0413, 0.2044], ["O", "2i", 0.3154, 0.4108, 0.0318], ["O", "2i", 0.3257, 0.425, 0.5353], ["O", "2i", 0.4214, 0.6909, 0.2897], ["O", "2i", 0.4245, 0.6806, 0.7787], ["O", "2i", 0.4281, 0.0808, 0.9075], ["O", "2i", 0.4613, 0.1023, 0.4114]], "relaxed_in": "r²SCAN", "starting_structure": "a calculated one from the Materials Project"}, "ground_state": {"method": "r²SCAN", "program": "dft", "energy_above_hull_meV_per_atom": 0, "magnetic_order": "none"}, "notes_on_the_results": {"notes": ["By Löwdin's projections, O1's p orbital along the axis of Vzz holds 1.64 electrons, and the two across it 1.69 each on average; O7's p orbital along the axis of Vzz holds 1.64 electrons, and the two across it 1.68 each on average; O8's p orbital along the axis of Vzz holds 1.64 electrons, and the two across it 1.69 each on average. These counts move charge from anions to cations, so they compare only between sites with like neighbours, and to about 0.03 electron. In our tests an imbalance of under 0.2 electron followed the gradient poorly.", "Where the asymmetry is near 1, Vzz's sign and axis say little."]}, "run_times": {"this_property": ["r²SCAN single point with electric field gradients (38 atoms, 100 k-points): 49 s on 16 vCPUs (AMD EPYC).", "r²SCAN single point (38 atoms, 100 k-points): 70 s on 16 vCPUs (AMD EPYC).", "Together these used 32 vCPU-minutes."]}}